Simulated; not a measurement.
{"formula": "Cu2CdSiSeS3", "space_group": "Cm", "property": "surface energy and band edges", "of": {"face": "(1 1 1)", "terminations": ["S, with Si at 0.51 Å beneath it as cut", "Cu, with S at 0.31 Å beneath it as cut"]}, "method": {"name": "r²SCAN on a slab, with HSE06 for the band edges that are marked so", "program": "dft", "known_error": "In our tests on ten faces, ionisation energies were on average 0.4 eV off in HSE06 and 0.8 in r²SCAN, and up to 1.1 and 1.7 too low (MgO), and seven faces' affinities 0.3 and 0.4 eV off on average, and up to 0.9 and 1.2; the surface energy is untested."}, "notes": ["The cut breaks 5.6 Cu–S (2.29 to 2.30 Å), 1.9 Cd–S (2.56 Å), 1.9 Cu–Se (2.44 Å) and 1.9 Si–Se (2.28 Å) bonds per nm², for the two new faces together.", "The slab's two sides differ, so its energy and stress are their means, and any pair of numbers is in the order of the terminations.", "The slab is bare and stoichiometric. A learned potential (PET-OMat) chose its cut and starting positions, from which r²SCAN relaxed it, with its middle held. A reconstruction may have been missed.", "The remaining notes are on the crystal's structure and ground state.", "r²SCAN puts Cu's and Ag's filled d levels too high, so such a compound's gap is typically 0.6 to 1.1 eV too narrow, and can close."], "structure": {"cell": {"a": 7.823, "b": 7.805, "c": 6.473, "beta": 126.49}, "sites": [["Cu", "4b", 0, 0.2357, 0], ["Cd", "2a", 0.4908, 0, 0.4784], ["Si", "2a", 0.9813, 0, 0.4806], ["Se", "2a", 0.3443, 0, 0.7537], ["S", "2a", 0.8945, 0, 0.7394], ["S", "4b", 0.3595, 0.2823, 0.2265]], "relaxed_in": "r²SCAN", "starting_structure": "a calculated one from the Open Quantum Materials Database", "slab": {"atoms": 48, "thickness_A": 17.7, "surface_cell": {"a": 5.53, "b": 10.13, "gamma": 105.7}}}, "values": {"mean_surface_energy_J_per_m2": 0.5, "ionisation_energy_eV": [5.34, 5.3], "electron_affinity_eV": [4.1, 4.05], "ionisation_energy_hse06_eV": [5.95, 5.99], "electron_affinity_hse06_eV": [3.86, 3.89], "mean_tensile_surface_stress_averaged_over_directions_N_per_m": 0.2, "outer_atoms_move_out_from_slab_middle_A": [{"S": -0.07}, {"Cu": -0.79}]}, "ground_state": {"method": "r²SCAN", "program": "dft", "energy_above_hull_meV_per_atom": 14, "magnetic_order": "none"}, "run_times": {"this_property": ["The learned potential PET-OMat, first guess at the structure, which DFT may not use (8 atoms): 6 s on 4 vCPUs (AMD EPYC).", "The learned potential PET-OMat, screening and relaxations of candidate slabs, 3 runs (at most 128 atoms): from 43 s (1 face) to 3.1 min (13 faces) on 16 vCPUs (Intel Xeon), summing to 4.8 min.", "r²SCAN single point, 9 runs: from 25 s (32 atoms, 6 k-points, cell with vacuum) to 7.3 min (96 atoms, 30 k-points, cell with vacuum) on 16 vCPUs (AMD EPYC), summing to 14 min.", "r²SCAN single point, 9 runs: from 15 s (8 atoms, 80 k-points) to 98 s (24 atoms, 16 k-points, cell with vacuum) on 4 vCPUs, summing to 6.7 min.", "r²SCAN relaxation in a fixed cell, 3 runs (cell with vacuum): from 38 s (24 atoms, 9 k-points, 5 steps) to 1.7 min (32 atoms, 6 k-points, 7 steps) on 4 vCPUs (Intel Xeon 6975P-C), summing to 3.7 min.", "r²SCAN relaxation in a fixed cell, 3 runs (cell with vacuum): from 38 s (32 atoms, 9 k-points, 3 steps) to 53 s (40 atoms, 9 k-points, 6 steps) on 16 vCPUs (AMD EPYC), summing to 2.3 min.", "r²SCAN single point with band energies, 3 runs (cell with vacuum): from 70 s (40 atoms, 16 k-points, bands at 20 k-points) to 93 s (32 atoms, 16 k-points, bands at 38 k-points) on 16 vCPUs (AMD EPYC), summing to 4.1 min.", "r²SCAN single point with band energies, 2 runs (8 atoms, bands at 1 k-point): 10 s (48 k-points) and 14 s (100 k-points) on 4 vCPUs (AMD EPYC).", "HSE06 single point with band energies (8 atoms, 100 k-points, bands at 3 k-points): 26 s on 16 vCPUs (AMD EPYC).", "HSE06 single point, 3 runs (cell with vacuum): from 4.5 min (24 atoms, 4 k-points) to 12 min (32 atoms, 6 k-points) on 16 vCPUs (AMD EPYC), summing to 24 min.", "Together these used 14 vCPU-hours.", "These runs were for 4 cuts of its faces together."]}}